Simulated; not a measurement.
{"formula": "Sr2YGaS5", "space_group": "Cmc2_1", "property": "elastic stiffness", "method": {"name": "r²SCAN, from the stresses under strains of about 1% with the atoms relaxed, at 0 K", "program": "dft", "known_error": "In our tests of r²SCAN on semiconductors and insulators without moments, the bulk modulus was typically 6% from the measured one (167 crystals), and the shear modulus 4%, mostly too high (57)."}, "notes": ["The constants are the independent ones, in Voigt's notation, with x along a and y in the plane of a and b.", "The first three moduli are a polycrystal's, as Hill's means of Reuss's and Voigt's bounds, and they give the sound speeds and the Debye temperature. The hydrostatic bulk modulus is a single crystal's, in the limit of zero pressure. The minimum conductivity is Cahill's estimate of what vibrations alone would carry in the same solid fully disordered, at high temperature, and isn't the crystal's.", "An elastically stable crystal can still have unstable vibrations.", "The remaining notes are on the crystal's structure and ground state.", "The gap in r²SCAN is typically 20 to 30% too narrow, by our tests."], "values": {"bulk_modulus_GPa": 48.8, "shear_modulus_GPa": 26.9, "young_modulus_GPa": 68.3, "poisson_ratio": 0.27, "elastically_stable": true, "elastic_constants_GPa": {"C11": 119, "C12": 28.3, "C13": 29.4, "C22": 64.4, "C23": 39.9, "C33": 68.1, "C44": 23.5, "C55": 39.0, "C66": 32.3}, "density_g_per_cm3": 3.79, "hydrostatic_bulk_modulus_GPa": 47.9, "bulk_modulus_bounds_GPa": [47.9, 49.6], "shear_modulus_bounds_GPa": [24.7, 29.2], "universal_anisotropy_index": 0.96, "bulk_over_shear_modulus": 1.81, "young_moduli_along_x_y_z_GPa": [103, 39.9, 42.1], "linear_compressibilities_along_x_y_z_per_TPa": [4.42, 8.9, 7.56], "longitudinal_sound_speed_km_per_s": 4.73, "transverse_sound_speed_km_per_s": 2.67, "mean_sound_speed_km_per_s": 2.97, "debye_temperature_K": 306, "minimum_lattice_thermal_conductivity_W_per_m_K": 0.67}, "structure": {"cell": {"a": 3.94, "b": 17.787, "c": 12.364}, "sites": [["Sr", "4a", 0, 0.1158, 0], ["Sr", "4a", 0, 0.126, 0.3568], ["Y", "4a", 0, 0.2069, 0.6545], ["Ga", "4a", 0, 0.4439, 0.2515], ["S", "4a", 0, 0.0438, 0.6482], ["S", "4a", 0, 0.2935, 0.0069], ["S", "4a", 0, 0.319, 0.3097], ["S", "4a", 0, 0.3542, 0.6755], ["S", "4a", 0, 0.4975, 0.9094]], "relaxed_in": "r²SCAN", "starting_structure": "a calculated one from the Alexandria database"}, "ground_state": {"method": "r²SCAN", "program": "dft", "energy_above_hull_meV_per_atom": 19, "magnetic_order": "none"}, "run_times": {"this_property": ["r²SCAN relaxation in a fixed cell for the elastic constants, 7 runs (18 atoms, 81 k-points): from 19 s (3 steps) to 46 s (6 steps) on 16 vCPUs (AMD EPYC), summing to 4.2 min."]}}